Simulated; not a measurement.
{"formula": "Li2Ba2RuO6", "space_group": "C2/m", "property": "relaxed structure and formation energy", "method": {"name": "r²SCAN", "program": "dft", "known_error": "On oxides and halides in our tests, it missed measured formation enthalpies by 0.07 eV per atom and volumes by 1% on average. Its competing phases and elements may have used any of our builds. Put on one zero, their energies agreed within 0.13 meV per atom in nine of ten, but about one magnetic run in fifty ended in another state."}, "notes": ["A learned potential took the relaxation's first steps, and DFT finished it. No distortion of lower symmetry was looked for, except any that an order of spins or orbitals brings, so the crystal may be unstable against one.", "The hull is built from a list of measured and predicted phases of these elements, in the same method. Most of those were relaxed by a learned potential and then loosely by DFT, which in a few left the potential's cell as it was.", "In our tests the cohesive energies of 22 transition metals missed by 0.4 eV per atom on average, and a compound carries its elements' errors in proportion.", "The states at the Fermi level are averaged over about 0.1 eV.", "A label such as O1 counts that element's sites, in the structure's order.", "The formation energy is relative to bcc Li, bcc Ba, hcp Ru and O₂ molecules.", "Our list of phases has no other structure of this formula, so none was compared.", "Without a U, r²SCAN can turn an insulating oxide or halide with moments into a metal.", "The calculation leaves out spin–orbit coupling, which is strong on Ru, and can change or remove the moments, and with them the order and any gap.", "r²SCAN can give a metal moments that are too large, or that the real one lacks, and can choose the wrong order."], "values": {"formation_energy_eV_per_atom": -2.108, "energy_above_hull_meV_per_atom": 39, "cohesive_energy_eV_per_atom": 4.89, "band_gap_eV": 0.0, "states_at_fermi_level_per_eV_per_atom": 0.37, "unenhanced_sommerfeld_coefficient_mJ_per_K2_per_mol_of_atoms": 0.88, "density_g_per_cm3": 5.76, "volume_Å3_per_atom": 12.72, "magnetic_order": "ferromagnetic", "kind_of_order_is_decided_in_this_method": true, "net_moment_μB_per_formula_unit": 2.0, "dimensions_of_bonding": 3, "is_polar": false, "nearest_neighbours_Å": {"Li–O": 1.82, "Ru–O": 1.91, "Ba–O": 2.82}, "neighbours": {"Li": "4 O (2 at 1.82, 1 at 1.90 and 1 at 2.18 Å) and 1 Li at 2.16 Å [LiO₄ tetrahedron, uneven bonds, angles 97 to 116°]", "Ba": "11 O at 2.82 to 2.99 Å", "Ru": "6 O (4 at 1.91 and 2 at 1.95 Å) [RuO₆ octahedron]", "O1": "2 Li at 1.90 and 2.18 Å, 1 Ru at 1.95 Å and 3 Ba (1 at 2.83 and 2 at 2.89 Å)", "O2": "1 Li at 1.82 Å, 1 Ru at 1.91 Å and 4 Ba (2 at 2.82, 1 at 2.95 and 1 at 2.99 Å)"}, "shortest_distances_of_other_pairs_Å": {"Li–Ba": 3.01, "Li–Ru": 3.46, "Ba–Ba": 3.47, "Ba–Ru": 3.48}, "lowest_mixture_of_other_formulas": [{"formula": "LiBa3Ru2O9", "space_group": "Cmcm", "share_of_atoms": 0.584, "formation_energy_eV_per_atom": -2.154, "structure_is_from": "the Materials Project"}, {"formula": "Li2O", "space_group": "Fm-3m", "share_of_atoms": 0.195, "formation_energy_eV_per_atom": -1.982, "structure_is_from": "the Materials Project"}, {"formula": "LiBa3RuO6", "space_group": "R-3c", "share_of_atoms": 0.143, "formation_energy_eV_per_atom": -2.379, "structure_is_from": "OQMD"}, {"formula": "BaO2", "space_group": "I4/mmm", "share_of_atoms": 0.078, "formation_energy_eV_per_atom": -2.087, "structure_is_from": "the Materials Project"}], "energy_above_that_mixture_meV_per_atom": 39}, "structure": {"cell": {"a": 9.762, "b": 5.786, "c": 6.652, "beta": 131.84}, "sites": [["Li", "4i", 0.4573, 0, 0.303], ["Ba", "4i", 0.2371, 0, 0.7031], ["Ru", "2a", 0, 0, 0], ["O", "4i", 0.2641, 0, 0.3054], ["O", "8j", 0.0255, 0.2334, 0.823]], "relaxed_in": "r²SCAN", "before_relaxation": {"source": "a calculated one from the Alexandria database", "space_group": "R-3m", "cell": {"a": 5.829, "c": 15.379}, "sites": [["Li", "6c", 0, 0, 0.4248], ["Ba", "6c", 0, 0, 0.2322], ["Ru", "3a", 0, 0, 0], ["O", "18h", 0.1552, 0.8448, 0.075]]}}, "notes_on_the_results": {"notes": ["The crystal's relaxation began in space group R-3m with 11 atoms in the primitive cell, and didn't keep that symmetry.", "Through its 4 O, Li shares a face with 1 Ba, edges with 1 Li and 5 Ba, and corners with 1 Ba and 4 Ru. Through its 11 O, Ba shares faces with 1 Li, 4 Ba and 3 Ru, edges with 5 Li, 2 Ba and 1 Ru, and corners with 1 Li and 10 Ba. Through its 6 O, Ru shares faces with 6 Ba, edges with 2 Ba, and corners with 8 Li."]}, "run_times": {"relaxation_and_ground_state": ["The learned potential PET-MAD, first guess at the structure, which DFT may not use (11 atoms): 18 s on 4 vCPUs (Intel Xeon).", "r²SCAN single point, 7 runs (11 atoms): from 11 s (4×4×4 k-mesh, spin-polarised) to 22 s (5×5×5 k-mesh, spin-polarised, light settings) on 4 vCPUs (Intel Xeon), summing to 2.1 min.", "r²SCAN single point, 10 runs (spin-polarised): from 9 s (22 atoms, 108 k-points, light settings) to 42 s (44 atoms, 256 k-points) on 16 vCPUs, summing to 3.1 min.", "r²SCAN relaxation, 4 runs (spin-polarised): from 6 s (11 atoms, 320 k-points, 5 steps) to 6.0 min (44 atoms, 80 k-points, 13 steps) on 16 vCPUs, summing to 12 min.", "r²SCAN single point with band energies, 3 runs (11 atoms, 648 k-points, spin-polarised): from 10 s (bands at 30 k-points) to 37 s (bands at 453 k-points) on 16 vCPUs, summing to 81 s.", "Together these used 4.4 vCPU-hours."]}}